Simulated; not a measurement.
{"formula": "Pt2ZrSi", "space_group": "Cmcm", "property": "optical response and colour of a metal", "method": {"name": "r²SCAN", "program": "dft", "known_error": "In our tests on 21 metals, its reflectance near 633 nm missed the measured one by 4 percentage points in the median, but by 19 to 28 in copper, TiN and AuAl₂, and in an earlier test by 38 in VN."}, "notes": ["The spectrum is that of independent particles, without local fields or spin–orbit coupling. The free electrons' damping isn't calculated, but taken as 0.1 eV. The transitions between bands are smeared by 0.1 eV, and their lifetimes, which would smooth peaks and dips, are left out.", "A reflectance is a flat surface's at normal incidence, and the colour is that of its mirror reflection in daylight. They and ε are means over polarisations. The film is free-standing and has that mean ε, and the sunlight is AM1.5G. The sphere is far smaller than the wavelength, and a value for a range is a mean over photon energy.", "The lowest plasmon is taken as the first energy at which ε₁ rises through zero with an ε₂ under 2, or under 5 if that zero is sharp. The strongest peak of energy loss can lie far higher. Over 8 eV ε₁ often grazes zero, so the plasmon can be many eV wide, and another zero could have counted. Its energy hasn't been tested against measurement."], "structure": {"cell": {"a": 3.872, "b": 9.657, "c": 6.891}, "sites": [["Pt", "8f", 0, 0.1398, 0.0482], ["Zr", "4c", 0, 0.4409, 0.25], ["Si", "4c", 0, 0.7245, 0.25]], "relaxed_in": "r²SCAN", "starting_structure": "a calculated one from the Open Quantum Materials Database"}, "values": {"unscreened_plasma_energy_of_free_electrons_eV": 3.57, "least_unscreened_plasma_energy_over_polarisations_eV": 2.54, "polarisation_of_plasmon_and_onset": "along c", "lowest_plasmon_eV": 19.64, "interband_onset_eV": null, "reflectance_percent": {"450 nm": 52, "550 nm": 53, "633 nm": 51, "650 nm": 51}, "permittivity_at_633_nm": {"ε1": 15, "ε2": 24}, "interband_ε2": {"0.5 eV": 18, "0.75 eV": 15, "1 eV": 14, "1.25 eV": 14, "1.5 eV": 16, "2 eV": 24, "3 eV": 18, "5 eV": 9.0}, "colour_CIELAB": {"L*": 78, "a*": -2, "b*": 1, "C*": 2}, "sunlight_absorbed_by_an_opaque_piece_percent": 50, "daylight_through_a_10_nm_film_percent": 17, "width_of_hyperbolic_range_eV": 0.0, "absorption_of_a_small_sphere_in_water_um2_per_um3": {"400 to 700 nm": 9.8, "700 to 1350 nm": 4.1}, "mean_interband_ε2_from_800_to_2500_nm": 15}, "ground_state": {"method": "r²SCAN", "program": "dft", "energy_above_hull_meV_per_atom": 0, "magnetic_order": "none"}, "notes_on_the_results": {"notes": ["The free electrons' plasma energy is 3.57 eV (3.6 along a, 2.5 along b and 4.3 along c). The plasmon is given for light polarised along c, where the crystal conducts best. That polarisation's ε₁ first rises through zero at 0.90 eV, but with an ε₂ of 9.6 that is too damped to count as a plasmon. The lowest zero that is sharp, or has little loss, is the plasmon at 19.64 eV.", "Up to 8 eV, the mean ε₂ of the transitions between bands has a local peak of 25 at 2.2 eV. For light polarised along c, the ε₂ of the transitions between bands is already over 1 at 0.3 eV, the lowest energy that is looked at, so no onset is given. A clear window, in which it stays under 1 just above the plasmon, is looked for only where the plasmon lies under 5 eV.", "At 633 nm, by axis, ε is 14 + 22i along a, 17 + 34i along b and 15 + 16i along c. Depending on the polarisation, it reflects 50% along a, 57% along b and 45% along c, a contrast of 12 points.", "Between 0.5 and 5 eV, a small sphere of it in water absorbs with its most prominent peak at 0.87 eV, where its cross-section for each volume is 5.5 μm² per μm³ and ε is −2.2 + 9.4i for the polarisation that absorbs most. By 5 eV that cross-section has risen further, to 52. The sphere's plasmon needs ε₁ near −3.5 and a small ε₂.", "From 4.69 eV to 6.31 eV, ε₁ is negative for one polarisation and positive for another, and that is the widest of several such stretches. But to count as hyperbolic it has to be larger in size than ε₂ in both, and no such range is 0.05 eV wide. Within that stretch it comes nearest at 5.09 eV, where ε is −2.1 + 9.9i along a, 0.19 + 7.4i along b and 1.9 + 8.7i along c."]}, "run_times": {"this_property": ["r²SCAN single point with independent-particle optics (8 atoms, 540 k-points, 270-point k-mesh for the optics, 123 bands, k·p interpolation between the k-points): 66 s on 4 vCPUs (AMD EPYC)."]}}